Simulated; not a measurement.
{"formula": "Sr8Ge3N4", "space_group": "Cc", "property": "relaxed structure and formation energy", "method": {"name": "r²SCAN+rVV10", "program": "dft"}, "notes": ["A learned potential took the relaxation's first steps, and DFT finished it. No distortion of lower symmetry was looked for, except any that an order of spins or orbitals brings, so the crystal may be unstable against one.", "The hull is built from a list of measured and predicted phases of these elements, in the same method. Most of those were relaxed by a learned potential and then loosely by DFT, which in a few left the potential's cell as it was.", "A label such as Sr1 counts that element's sites, in the structure's order.", "Our list of phases has no other structure of this formula, so none was compared."], "caution": "Some of these results are doubtful; see the notes after them.", "structure": {"cell": {"a": 10.058, "b": 17.043, "c": 9.993, "beta": 117.89}, "sites": [["Sr", "4a", 0, 0.0215, 0], ["Sr", "4a", 0.0179, 0.2056, 0.5859], ["Sr", "4a", 0.0637, 0.3927, 0.405], ["Sr", "4a", 0.0781, 0.2393, 0.9593], ["Sr", "4a", 0.2352, 0.43, 0.1575], ["Sr", "4a", 0.2976, 0.1179, 0.4703], ["Sr", "4a", 0.3859, 0.0859, 0.1735], ["Sr", "4a", 0.3938, 0.2964, 0.6782], ["Ge", "4a", 0.2191, 0.0633, 0.8121], ["Ge", "4a", 0.2183, 0.279, 0.3119], ["Ge", "4a", 0.2295, 0.3996, 0.825], ["N", "4a", 0.0483, 0.33, 0.1527], ["N", "4a", 0.1422, 0.2405, 0.4422], ["N", "4a", 0.2972, 0.2012, 0.2401], ["N", "4a", 0.3588, 0.3578, 0.4214]], "relaxed_in": "r²SCAN+rVV10", "before_relaxation": {"source": "a calculated one from the Open Quantum Materials Database", "space_group": "Cc", "cell": {"a": 10.12, "b": 17.106, "c": 10.061, "beta": 117.99}, "sites": [["Sr", "4a", 0, 0.0211, 0], ["Sr", "4a", 0.0179, 0.2051, 0.5821], ["Sr", "4a", 0.0628, 0.3931, 0.4012], ["Sr", "4a", 0.0788, 0.2389, 0.9574], ["Sr", "4a", 0.2341, 0.4301, 0.1541], ["Sr", "4a", 0.2979, 0.1172, 0.4677], ["Sr", "4a", 0.3878, 0.0864, 0.1703], ["Sr", "4a", 0.3931, 0.2965, 0.6758], ["Ge", "4a", 0.2192, 0.0639, 0.8103], ["Ge", "4a", 0.2189, 0.2789, 0.3098], ["Ge", "4a", 0.2305, 0.3999, 0.8231], ["N", "4a", 0.0477, 0.3301, 0.1498], ["N", "4a", 0.1423, 0.24, 0.4401], ["N", "4a", 0.2982, 0.2009, 0.2378], ["N", "4a", 0.3596, 0.3584, 0.42]]}}, "values": {"formation_energy_eV_per_atom": -0.802, "energy_above_hull_meV_per_atom": 0, "cohesive_energy_eV_per_atom": 3.93, "band_gap_eV": 0.67, "gap_is_direct": true, "least_direct_gap_eV": 0.67, "density_g_per_cm3": 4.28, "volume_Å3_per_atom": 25.23, "magnetic_order": "none", "dimensions_of_bonding": 3, "is_polar": true, "nearest_neighbours_Å": {"Ge–N": 1.85, "Sr–N": 2.38, "Sr–Ge": 2.9}, "neighbours": {"Sr1": "1 N at 2.41 Å, 3 Ge (1 at 3.20, 1 at 3.21 and 1 at 3.57 Å) and 1 Sr at 3.31 Å", "Sr2": "1 N at 2.38 Å and 2 Ge at 3.29 and 3.37 Å", "Sr3": "3 N (1 at 2.67, 1 at 2.69 and 1 at 2.96 Å), 3 Ge (1 at 2.90, 1 at 3.23 and 1 at 3.72 Å) and 2 Sr at 3.56 and 3.67 Å", "Sr4": "4 N at 2.60 to 2.83 Å, 4 Ge (2 at 3.20 to 3.22 and 2 at 3.67 to 3.89 Å) and 7 Sr at 3.52 to 3.95 Å", "Sr5": "2 N at 2.52 and 2.64 Å (73° apart), 3 Ge (1 at 3.05, 1 at 3.34 and 1 at 3.37 Å) and 1 Sr at 3.31 Å", "Sr6": "3 N (1 at 2.48, 1 at 2.54 and 1 at 2.70 Å), 3 Ge (1 at 3.08, 1 at 3.39 and 1 at 3.96 Å) and 9 Sr at 3.51 to 4.01 Å", "Sr7": "1 N at 2.38 Å, 3 Ge (1 at 3.07, 1 at 3.22 and 1 at 3.66 Å) and 2 Sr at 3.51 and 3.60 Å", "Sr8": "4 N at 2.64 to 2.74 Å and 3 Ge (1 at 3.16, 1 at 3.20 and 1 at 3.25 Å) [SrN₄, all to one side, with angles of 67 to 146°]", "Ge1": "9 Sr at 3.20 to 3.96 Å [1 more Sr at 4.36 Å]", "Ge2": "4 N (1 at 1.85, 1 at 1.88 and 2 at 1.91 Å) [GeN₄ tetrahedron, angles 104 to 114°]", "Ge3": "8 Sr at 3.07 to 3.72 Å [2 more Sr at 4.05 to 4.15 Å]", "N1, N2 and N4": "1 Ge at 1.88 to 1.91 Å and 5 Sr at 2.38 to 2.96 Å [NGeSr₅ octahedron, uneven bonds, angles 70 to 114°]", "N3": "1 Ge at 1.85 Å and 4 Sr (1 at 2.38 and 3 at 2.70 to 2.83 Å)"}, "lowest_mixture_of_other_formulas": [{"formula": "Sr3Ge2N2", "space_group": "P2_1/m", "share_of_atoms": 0.56, "formation_energy_eV_per_atom": -0.855, "structure_is_from": "the Materials Project"}, {"formula": "Sr2N", "space_group": "R-3m", "share_of_atoms": 0.32, "formation_energy_eV_per_atom": -0.724, "structure_is_from": "the Materials Project"}, {"formula": "Sr2Ge", "space_group": "Pnma", "share_of_atoms": 0.12, "formation_energy_eV_per_atom": -0.665, "structure_is_from": "the Materials Project"}], "energy_above_that_mixture_meV_per_atom": -12}, "notes_on_the_results": {"notes": ["With a gap as narrow as this crystal's, r²SCAN+rVV10 can put the wrong valley lowest, as it does in Ge.", "Through its 1 to 4 N, each Sr shares a face with 0 to 1 Ge, edges with 0 to 4 Sr and 0 to 2 Ge, and corners with 3 to 10 Sr (Sr–N–Sr 82 to 171°) and 0 to 1 Ge. Through its 4 N, Ge2 shares a face with 1 Sr, edges with 6 Sr, and corners with 4 Sr.", "The formation energy is relative to fcc Sr (ferromagnetic in r²SCAN+rVV10, unlike the real metal; the moments lower that metal by about 8 meV per Sr atom), diamond Ge and N₂ molecules.", "No moments survive from a start with parallel spins.", "The band gap is direct, at Γ.", "At its size, the gap in r²SCAN+rVV10 is typically 20 to 40% too narrow, by our tests, and can be under half the real one."], "on_the_method": {"known_error": "On compounds with a large volume per atom in our tests, it missed measured formation enthalpies by 0.06 eV per atom and volumes by 1.7% on average. Its competing phases and elements may have used any of our builds. Put on one zero, their energies agreed within 0.13 meV per atom in nine of ten, but about one magnetic run in fifty ended in another state."}}, "run_times": {"relaxation_and_ground_state": ["The learned potential PET-MAD, first guess at the structure, which DFT may not use (30 atoms): 12 s on 4 vCPUs (AMD EPYC).", "r²SCAN+rVV10 single point, 2 runs (30 atoms): 20 s (16 k-points, spin-polarised) and 24 s (63 k-points) on 16 vCPUs (AMD EPYC).", "r²SCAN+rVV10 relaxation (30 atoms, 3×3×3 k-mesh, 7 steps): 31 s on 16 vCPUs (AMD EPYC).", "r²SCAN+rVV10 single point with band energies, 2 runs (30 atoms, 36 k-points): 15 s (bands at 5 k-points) and 45 s (bands at 76 k-points) on 16 vCPUs (AMD EPYC).", "Together these used 37 vCPU-minutes."]}}